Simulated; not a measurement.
{"formula": "U2Co21B6", "space_group": "Fm-3m", "property": "Bader charges", "method": {"name": "r²SCAN, with Bader's analysis of the density", "program": "our DFT code", "known_error": "In our tests on over 100 crystals, our DFT code's and VASP's mean charges of an element differed by 0.01 e in the median, and by about 0.3 e at most, in perchlorates, where our DFT code's match a calculation with all the electrons."}, "notes": ["Sites are numbered by element in the order of the structure's list, and are given only where an element's atoms differ by 0.05 e or more.", "A Bader charge is not an oxidation state: in a salt it's usually smaller, and in an alloy it also counts how the atoms share the space.", "Our own script averages the atoms' charges, and gives any maximum of the density on a bond between two like atoms of a non-metal or metalloid to those atoms.", "Electrons between the atoms, as in an electride, count as an atom's unless the density has a maximum there.", "The values leave out spin–orbit coupling.", "The remaining notes are on the crystal's structure and ground state.", "r²SCAN puts the magnetic metals Cr, Fe and Co too low in energy beside many of their compounds, so one that has been made can seem unstable, most of all where that element is among its competing phases.", "A partly filled 5f shell has several states in r²SCAN, and a calculation can end in one that is up to 0.1 eV per atom above the lowest, with another gap and another ranking of the magnetic orders. In our tests, r²SCAN's volumes for metals with moments on uranium ran from 4% too small to 7% too large.", "DFT can miss strong correlation in the 5f bands of uranium, so the real states at the Fermi level may be quite different.", "r²SCAN can give a metal moments that are too large, or that the real one lacks, and can choose the wrong order."], "caution": "The crystal's structure or ground state is in some doubt; see the notes after the results.", "structure": {"cell": {"a": 10.554}, "sites": [["U", "8c", 0.25, 0.25, 0.25], ["Co", "4a", 0, 0, 0], ["Co", "32f", 0.3829, 0.3829, 0.3829], ["Co", "48h", 0, 0.1697, 0.1697], ["B", "24e", 0.2737, 0, 0]], "relaxed_in": "r²SCAN", "starting_structure": "a measured one from the Crystallography Open Database"}, "values": {"mean_charges_e": {"U": 1.05, "Co": 0.05, "B": -0.51}, "charges_of_unlike_sites_e": {"Co1": 0.27, "Co2": 0.04, "Co3": 0.03}, "mean_basin_volumes_Å3": {"U": 16.8, "Co": 10.2, "B": 7.7}}, "ground_state": {"method": "r²SCAN", "program": "our DFT code", "energy_above_hull_meV_per_atom": 6, "magnetic_order": "ferrimagnetic"}, "notes_on_the_results": {"notes": ["The remaining notes are on the crystal's structure and ground state.", "The ground state's moments on uranium are the spins alone, without the orbital moments that spin–orbit coupling brings. The real moments on uranium, and their order, may be quite different, and in many such metals they vanish."]}, "run_times": {"this_property": ["Our DFT code, r²SCAN single point with Bader charges (29 atoms, 7×7×7 k-mesh, spin-polarised): 2.6 min on 16 vCPUs (Intel Xeon)."]}}